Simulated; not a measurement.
{"title": "On amorphous HfOF₂, one Hf atom takes 3 C₂H₅ in exchange for the surface's halide", "sort": "ligand exchange", "process": "A model of a step in thermal atomic layer etching. Materials and reagents are varied systematically, so this pair needn't be a known or workable etch.", "surface": "amorphous HfOF₂. The reacting atom is one of the top Hf atoms, chosen for its bonds to F. As prepared it has 6 F as neighbours, of which 1 F is terminal. But the starting surface here is a rebuilt form that a search found, 0.24 eV below the prepared one in r²SCAN+rVV10, in which the Hf atom has moved 2.1 Å and has 6 F and 1 O as neighbours.", "notation": "Each energy is that of its equation's right side less the left, so it's negative where energy is released. What isn't in square brackets is a gas.", "series": [{"series": "On fluorides and fluorinated surfaces, a metal atom takes 3 C₂H₅ in exchange for the surface's halide", "what_changes": "the surface", "here": "amorphous HfOF₂"}, {"series": "On amorphous HfOF₂, one Hf atom takes 3 of an anionic ligand in exchange for the surface's halide", "what_changes": "the ligand", "here": "C₂H₅"}, {"series": "On amorphous HfOF₂, one Hf atom takes one C₂H₅ after another", "what_changes": "their number", "here": 3}], "method": {"slab": "The slab is the lowest of 16 melts that were quenched within about 25 ps by the learned potential PET-MAD with D3(BJ). Both its sides were relaxed in r²SCAN+rVV10 before its lowest atoms were held. For this record DFT relaxed all but the 36 held atoms of the slab's 104 (Hf₂₆O₂₆F₅₂), in a periodic cell of 11.80 by 11.80 Å at 90° (1.39 nm²) that is 32.5 Å high.", "dft": "Plane-wave PAW DFT in our DFT code, with a cutoff of 570 eV (around which the plane waves fade out), the Γ point alone, Gaussian smearing of 0.02 eV and a dipole correction. Each gas is one molecule in a box, at the same cutoff. Structures were converged on r²SCAN+rVV10's own forces, to 0.03 eV/Å unless a doubt says otherwise, by our optimiser, in which a learned potential only chooses the next point. Each energy is then a single point with a search for lower electronic states, magnetic ones included. The values in HSE06-D3(BJ), rev-vdW-DF2, RPBE and ωB97M-V are such single points on r²SCAN+rVV10's structures, and not those methods' own minima or saddles. RPBE has no dispersion term, so can put a state that dispersion binds, as it does a large adsorbed molecule, far too high.", "search": "Each changed surface was searched with the potential PET-MAD-S 1.6, learned from r²SCAN without spin, with D3(BJ) added, in 432 to 624 relaxations from random starts, short hot dynamics, ligands placed anew and hops of anions. Only forms in which every ligand is whole and bonded to the reacting atom, and no other metal atom has moved by over 1.6 Å, were counted. Those counts include a deeper search, from new starts and with more moves of anions, for the surface with 2 C₂H₅ on its Hf atom and 2 F fewer, the surface with 3 C₂H₅ on its Hf atom and 3 F fewer and the surface without its Hf atom and 4 F. The vacancy was also searched without the limit on moves, which gained 0.1 eV at most. More starts were then made from these states' forms and their relatives' (with other ligands, or more or fewer, on this slab or a like one), and most were first relaxed and ranked with a second learned potential. Such a start led DFT to the given form of [the starting surface] and [the surface with 3 C₂H₅ on its Hf atom and 3 F fewer]. This record's counts and times leave out that ranking, and the starts that weren't kept. Molecules' shapes and spins were searched with the learned potential OrbMol-v2. DFT relaxed the lowest one or few of each, and its own lowest is given. A lower form may exist."}, "known_errors": ["This sort missed our check against the temperatures at which chlorosilanes and TiCl₄ begin to etch fluoride powders, which tests only an order. Over 17 cases, the energy of an atom's whole removal from one flat face in r²SCAN+rVV10 put 28 of 38 like pairs (74%) in the measured order, where the mark was 75% and chance gives 50%. Those cases rest on seven slabs, and no other ligand or sort of surface was tested.", "A search with twice the effort and another seed led DFT to a form of one of the changed surfaces over 0.1 eV lower in 11 of 46 repeated cases (by up to 1.33 eV). Those repeats were made without any deeper search. On halides, slabs with 1.5 to 2.1 times the atoms changed 12 cases' energies by 0.076 eV on average (2.1% of their mean size), and by at most 0.22. VASP, on the same structures and where it found the same total moments, changed 26 cases' energies by 0.035 eV on average (1.3% of their mean size), and by at most 0.18. A finer k-mesh changed 24 cases' energies by 0.007 eV on average (0.2% of their mean size), and by at most 0.08.", "With two or more ligands on the atom, one search alone can miss a far lower form. ", "Molecules and crystals passed our check of the changes between like cases, against measured or tabulated enthalpies, which include the vibrations that these energies lack. r²SCAN+rVV10's mean errors, with their shares of the enthalpies' mean size, were 0.17 eV (5%) for 19 sublimations of halides, 0.10 eV (9%) for 13 gaseous dimers and adducts, 0.31 eV (33%) for 9 gas reactions that each exchange two to four F for Cl (half of it from InF₃ alone) and 0.33 eV (35%) for 4 reactions that form gaseous acetylacetonates. In the first two groups its values mostly lie above the enthalpies. On r²SCAN+rVV10's structures the four shares were 4, 8, 50 and 52% in HSE06-D3(BJ); 11, 10, 39 and 46% in rev-vdW-DF2; 43, 42, 41 and 53% in RPBE; 4, 5, 35 and 24% in ωB97M-V.", "Energies are electronic ones, extrapolated to no smearing, with no zero-point, thermal or entropy terms and no spin–orbit coupling. They hold for this slab and coverage, and the slab's size wasn't varied for this case.", "These are differences between minima. No barrier was calculated, nor any decomposition of the ligands, and each gas is the one written molecule, though some would condense or form larger ones."], "doubts": ["An amorphous surface has many unlike sites, and this is one site of one small model."], "values": [{"quantity": "energy to take up the last ligand from its acid", "definition": "[the surface with 2 C₂H₅ on its Hf atom and 2 F fewer] + C₂H₆ → [the surface with 3 C₂H₅ on its Hf atom and 3 F fewer] + HF", "eV": {"r²SCAN+rVV10": 2.68, "HSE06-D3(BJ)": 2.5, "rev-vdW-DF2": 2.6, "ωB97M-V": 2.65}}, {"quantity": "energy for the atom to leave with its ligands", "definition": "[the surface with 3 C₂H₅ on its Hf atom and 3 F fewer] → [the surface without its Hf atom and 4 F] + HfF(C₂H₅)₃", "eV": {"r²SCAN+rVV10": 3.15, "HSE06-D3(BJ)": 2.78, "rev-vdW-DF2": 2.28, "ωB97M-V": 3.24}}, {"quantity": "energy for the atom to leave as its plain halide", "definition": "[the starting surface] → [the surface without its Hf atom and 4 F] + HfF₄", "eV": {"r²SCAN+rVV10": 3.19, "HSE06-D3(BJ)": 2.64, "rev-vdW-DF2": 2.25, "ωB97M-V": 3.29}}, {"quantity": "energy of the whole removal from this site", "definition": "[the starting surface] + 3 C₂H₆ → [the surface without its Hf atom and 4 F] + HfF(C₂H₅)₃ + 3 HF", "eV": {"r²SCAN+rVV10": 10.66, "HSE06-D3(BJ)": 9.78, "rev-vdW-DF2": 9.54, "RPBE": 7.69, "ωB97M-V": 10.6}, "agreement": "The 4 methods with dispersion agree on the sign, and span 1.12 eV, or 11% of r²SCAN+rVV10's value. RPBE, without dispersion, has the same sign as r²SCAN+rVV10."}, {"quantity": "energy to take up the last ligand from another reagent", "definition": "[the surface with 2 C₂H₅ on its Hf atom and 2 F fewer] + Zn(C₂H₅)₂ → [the surface with 3 C₂H₅ on its Hf atom and 3 F fewer] + ZnF(C₂H₅)", "eV": {"r²SCAN+rVV10": 1.36, "HSE06-D3(BJ)": 1.29, "rev-vdW-DF2": 1.33, "ωB97M-V": 1.39}}, {"quantity": "energy of the whole removal from this site by that reagent", "definition": "[the starting surface] + 3 Zn(C₂H₅)₂ → [the surface without its Hf atom and 4 F] + HfF(C₂H₅)₃ + 3 ZnF(C₂H₅)", "eV": {"r²SCAN+rVV10": 6.7, "HSE06-D3(BJ)": 6.13, "rev-vdW-DF2": 5.73, "ωB97M-V": 6.82}}], "notes": ["In the search for the surface with 2 C₂H₅ on its Hf atom and 2 F fewer, the learned potential met a form 1.36 eV below its own lowest, in which a ligand broke up or bonded to another atom than a metal's, and which DFT didn't calculate. That potential is unreliable where electrons pass to such a metal: it put a hydride on ZrF₄ 2.2 eV lower with its H moved to an F, which in r²SCAN+rVV10 is 2.7 eV higher.", "With 2 C₂H₅, a form with a ligand on a neighbouring atom may lie lower.", "With 2 C₂H₅, 1 of the surface's own F has gone to a new site, and that state's energy includes this, on which the methods can differ much.", "In the search for the surface with 3 C₂H₅ on its Hf atom and 3 F fewer, the learned potential met a form 0.87 eV below the given one, in which a ligand broke up or bonded to another atom than a metal's, and which DFT didn't calculate. That potential is unreliable where electrons pass to such a metal: it put a hydride on ZrF₄ 2.2 eV lower with its H moved to an F, which in r²SCAN+rVV10 is 2.7 eV higher.", "With 3 C₂H₅, a form with a ligand on a neighbouring atom may lie lower.", "With 3 C₂H₅, 1 of the surface's own F has gone to a new site, and that state's energy includes this, on which the methods can differ much."], "states": {"about": "All of these are r²SCAN+rVV10's, unless a key names another method. An atom's number is its place in the cell, and a bonded neighbour is any atom within about 1.3 times the sum of the covalent radii. A slab's gap and edges are those of the whole thin slab at its k-points, surface states and underside included, so they aren't the material's own. Where a molecule has no bound empty level, its LUMO is a state of its box. The dipole is the whole cell's, and is positive where its positive end is on top. Numbers differ from state to state. Positions are those of the reacting atom, its ligands and their bonded neighbours, or of the atoms around a vacancy, with the vacuum along +z.", "each": [{"state": "the starting surface", "formula": "Hf₂₆O₂₆F₅₂", "other_starts_relaxed_by_dft_lie_higher_by_eV": [0.24], "bonded_neighbours_Å": {"Hf59": "F48 1.88, F13 2.02, F25 2.12, F28 2.12, F46 2.13, F42 2.18, O89 2.20"}, "bonds_that_tie_it_to_the_surface_Å": {"Hf59": [2.02, 2.12, 2.12, 2.13, 2.18, 2.2]}, "bader_charges_e": {"Hf59": 2.86}, "gap_eV": {"r²SCAN+rVV10": 4.99, "HSE06-D3(BJ)": 6.2}, "band_edges_from_the_vacuum_eV": {"r²SCAN+rVV10": {"highest_filled": -8.75, "lowest_empty": -3.75}, "HSE06-D3(BJ)": {"highest_filled": -9.54, "lowest_empty": -3.34}}, "dipole_e_Å": -0.16, "positions_Å": "F13 4.50 -0.51 15.27; F25 7.27 -3.07 15.65; F28 6.74 0.88 15.06; F42 4.94 -2.58 16.37; F46 8.11 -1.32 14.35; F48 6.92 -0.79 17.37; Hf59 6.40 -1.14 15.60; O89 5.67 -2.30 13.86"}, {"state": "the surface with 2 C₂H₅ on its Hf atom and 2 F fewer", "formula": "Hf₂₆C₄H₁₀O₂₆F₅₀", "other_starts_relaxed_by_dft_lie_higher_by_eV": [0.41, 0.55, 0.77, 0.92, 0.96, 1.05], "bonded_neighbours_Å": {"Hf57": "F11 2.04, F25 2.07, F47 2.15, O87 2.12, C103 2.18, C110 2.42, C104 2.66, H107 2.31"}, "bonds_that_tie_it_to_the_surface_Å": {"Hf57": [2.04, 2.07, 2.12, 2.15]}, "ligands'_bonds_to_metal_atoms_Å": ["C₂H₅: C103–Hf57 2.18, C104–Hf57 2.66", "C₂H₅: C110–Hf51 2.42, C110–Hf57 2.42"], "rise_from_its_starting_place_Å": -0.01, "bader_charges_e": {"Hf57": 2.59, "C103": -0.43, "C110": -0.56, "sum over the ligands": -0.97}, "gap_eV": {"r²SCAN+rVV10": 3.76, "HSE06-D3(BJ)": 4.83}, "dipole_e_Å": 0.47}, {"state": "the surface with 3 C₂H₅ on its Hf atom and 3 F fewer", "formula": "Hf₂₆C₆H₁₅O₂₆F₄₉", "other_starts_relaxed_by_dft_lie_higher_by_eV": [0.25, 0.25, 0.4, 0.67, 0.67, 0.68, 0.69], "bonded_neighbours_Å": {"Hf56": "F13 2.03, F27 2.09, H120 2.12, H108 2.24, O86 2.20, C109 2.24, C116 2.41, C102 2.46, C117 2.58, C103 2.68"}, "bonds_that_tie_it_to_the_surface_Å": {"Hf56": [2.03, 2.09, 2.2]}, "ligands'_bonds_to_metal_atoms_Å": ["C₂H₅: C102–Hf50 2.40, C102–Hf56 2.46, C103–Hf56 2.68", "C₂H₅: C109–Hf56 2.24", "C₂H₅: C116–Hf53 2.38, C116–Hf56 2.41, C117–Hf56 2.58, H120–Hf56 2.12"], "rise_from_its_starting_place_Å": 0.1, "bader_charges_e": {"Hf56": 2.48, "C102": -0.52, "C109": -0.45, "C116": -0.63, "sum over the ligands": -1.49}, "gap_eV": {"r²SCAN+rVV10": 3.64, "HSE06-D3(BJ)": 4.65}, "band_edges_from_the_vacuum_eV": {"r²SCAN+rVV10": {"highest_filled": -6.36, "lowest_empty": -2.71}, "HSE06-D3(BJ)": {"highest_filled": -6.96, "lowest_empty": -2.31}}, "dipole_e_Å": 0.5, "positions_Å": "F13 4.34 -0.55 15.15; F27 6.64 0.88 15.04; Hf50 3.65 -2.58 14.75; Hf53 7.57 -3.20 13.51; Hf56 6.23 -1.06 15.70; O86 5.73 -2.37 14.01; C102 5.01 -2.94 16.70; C103 6.44 -3.42 16.94; H104 4.46 -3.89 16.49; H105 4.56 -2.55 17.61; H106 6.76 -4.17 16.22; H107 6.57 -3.86 17.94; H108 7.22 -2.62 16.97; C109 5.82 -0.32 17.78; C110 6.33 -0.90 19.10; H111 4.73 -0.24 17.81; H112 6.18 0.72 17.68; H113 5.93 -1.90 19.28; H114 6.05 -0.29 19.96; H115 7.42 -0.99 19.12; C116 8.47 -1.59 15.01; C117 8.73 -0.64 16.19; H118 9.06 -2.49 15.21; H119 8.85 -1.12 14.08; H120 7.88 -0.52 16.92; H121 9.52 -1.02 16.84; H122 8.97 0.37 15.87"}, {"state": "C₂H₆", "formula": "C₂H₆", "bonded_neighbours_Å": {"H1": "C2 1.09"}, "bader_charges_e": {"H1": -0.02, "C2": 0.06}}, {"state": "HF", "formula": "HF", "bonded_neighbours_Å": {"H1": "F2 0.92"}}, {"state": "the surface without its Hf atom and 4 F", "formula": "Hf₂₅O₂₆F₄₈", "other_starts_relaxed_by_dft_lie_higher_by_eV": [0.02, 0.18, 0.25, 0.31], "bonded_neighbours_Å": {"O84": "Hf52 2.00, Hf49 2.10, Hf50 2.25", "F23": "Hf49 1.91", "Hf52": "F45 1.90, F11 2.25, O84 2.00, O91 2.01, O81 2.18, O86 2.30", "F26": "Hf61 1.88", "Hf49": "F23 1.91, F5 2.12, O99 2.01, O85 2.07, O84 2.10, O98 2.19", "Hf61": "F26 1.88, F47 2.04, F34 2.06, F6 2.07, F33 2.09, F9 2.13, F17 2.20", "F44": "Hf70 1.89", "Hf54": "O81 2.01, O96 2.01, O99 2.02, O94 2.08, F24 2.04, F36 2.16"}, "gap_eV": {"r²SCAN+rVV10": 5.14, "HSE06-D3(BJ)": 6.32}, "dipole_e_Å": -0.27, "positions_Å": "F23 4.69 -2.60 16.43; F26 7.35 1.70 15.04; F44 -0.54 -2.48 16.90; Hf49 3.75 -2.59 14.77; Hf52 7.45 -3.10 13.52; Hf54 4.78 -5.40 12.50; Hf61 6.44 1.83 13.40; O84 5.61 -2.37 13.82"}, {"state": "HfF(C₂H₅)₃", "formula": "HfC₆H₁₅F", "other_starts_relaxed_by_dft_lie_higher_by_eV": [0.0], "bonded_neighbours_Å": {"Hf1": "F2 1.90, C17 2.18, C3 2.20, C10 2.20, C18 2.83"}, "bader_charges_e": {"Hf1": 2.33, "C3": -0.47, "C10": -0.47, "C17": -0.46}, "homo_lumo_gap_eV": {"r²SCAN+rVV10": 4.73, "HSE06-D3(BJ)": 5.68}, "positions_Å": "Hf1 7.96 7.98 8.67; F2 7.01 6.38 8.32; C3 7.67 8.47 10.79; C4 7.82 7.22 11.67; H5 6.69 8.94 10.96; H6 8.41 9.23 11.08; H7 7.06 6.48 11.44; H8 7.75 7.44 12.74; H9 8.79 6.73 11.51; C10 10.11 7.64 8.33; C11 10.65 8.17 6.99; H12 10.66 8.10 9.17; H13 10.30 6.56 8.41; H14 10.53 9.25 6.90; H15 11.71 7.96 6.86; H16 10.13 7.72 6.14; C17 7.36 9.68 7.44; C18 8.15 10.76 8.21; H19 6.30 9.95 7.35; H20 7.76 9.56 6.43; H21 9.10 10.39 8.62; H22 7.58 11.14 9.06; H23 8.42 11.61 7.59"}, {"state": "HfF₄", "formula": "HfF₄", "bonded_neighbours_Å": {"Hf1": "F5 1.89, F2 1.89, F4 1.89, F3 1.89"}, "bader_charges_e": {"Hf1": 2.78, "F5": -0.69}}, {"state": "Zn(C₂H₅)₂", "formula": "ZnC₄H₁₀", "bonded_neighbours_Å": {"Zn1": "C2 1.93, C9 1.93"}, "bader_charges_e": {"Zn1": 0.78, "C9": -0.31}}, {"state": "ZnF(C₂H₅)", "formula": "ZnC₂H₅F", "bonded_neighbours_Å": {"Zn1": "F2 1.74, C3 1.90"}, "bader_charges_e": {"Zn1": 0.99, "C3": -0.27}}]}, "run_times": ["r²SCAN+rVV10 relaxation in our DFT code, with the learned potential PET-MAD choosing the steps, 29 runs (99 to 122 atoms): 48 to 337 s each on 16 vCPUs (AMD EPYC, AMD EPYC 9755, Intel Xeon, Intel Xeon 6975P-C).", "r²SCAN+rVV10 single point in our DFT code, with a search for lower electronic states, 29 runs (99 to 122 atoms): 113 to 523 s each on 16 vCPUs (AMD EPYC, AMD EPYC 9755, Intel Xeon, Intel Xeon 6975P-C).", "search for low forms with the learned potential PET-MAD and D3(BJ), 9 runs (99 to 122 atoms): 1,269 to 4,129 s each on 16 vCPUs (AMD EPYC, Intel Xeon).", "search for low forms with the learned potential PET-MAD and D3(BJ) (104 atoms): 1,740 s on 32 vCPUs (AMD EPYC).", "rev-vdW-DF2 single point in our DFT code, with a search for lower electronic states, 5 runs (99 to 122 atoms): 53 to 171 s each on 16 vCPUs (AMD EPYC, AMD EPYC 9755).", "RPBE single point in our DFT code, with a search for lower electronic states, 5 runs (99 to 122 atoms): 50 to 140 s each on 16 vCPUs (AMD EPYC, AMD EPYC 9755, Intel Xeon, Intel Xeon Platinum 8488C).", "HSE06-D3(BJ) single point in our DFT code, with a search for lower electronic states, 3 runs (104 to 122 atoms): 24 to 29 s each on one H100.", "ωB97M-V single point in our DFT code, with a search for lower electronic states, 3 runs (104 to 122 atoms): 55 to 69 s each on one H100.", "search for a molecule's low forms with the learned potential OrbMol-v2, 6 runs (2 to 23 atoms): 11 to 92 s each on 8 vCPUs (AMD EPYC, Intel Xeon).", "r²SCAN+rVV10 relaxation of a molecule in our DFT code, with the learned potential OrbMol-v2 choosing the steps, 7 runs (2 to 23 atoms): 12 to 111 s each on 16 vCPUs (AMD EPYC).", "r²SCAN+rVV10 single point of a molecule in our DFT code, with a search for lower electronic states, 5 runs (2 to 15 atoms): 32 to 57 s each on 8 vCPUs (AMD EPYC).", "rev-vdW-DF2 single point of a molecule in our DFT code, with a search for lower electronic states, 5 runs (2 to 15 atoms): 18 to 36 s each on 8 vCPUs (AMD EPYC).", "RPBE single point of a molecule in our DFT code, with a search for lower electronic states, 5 runs (2 to 15 atoms): 9 to 18 s each on 8 vCPUs (AMD EPYC).", "HSE06-D3(BJ) single point of a molecule in our DFT code, with a search for lower electronic states, 2 runs (2 to 8 atoms): 19 to 24 s each on 8 vCPUs (AMD EPYC).", "ωB97M-V single point of a molecule in our DFT code, with a search for lower electronic states, 2 runs (2 to 8 atoms): 65 to 66 s each on 8 vCPUs (AMD EPYC).", "HSE06-D3(BJ) single point in our DFT code, with a search for lower electronic states, 2 runs (99 atoms): 599 to 848 s each on 16 vCPUs (AMD EPYC, Intel Xeon).", "ωB97M-V single point in our DFT code, with a search for lower electronic states, 2 runs (99 atoms): 1,665 to 1,842 s each on 16 vCPUs (AMD EPYC).", "r²SCAN+rVV10 single point of a molecule in our DFT code, with a search for lower electronic states, 2 runs (23 atoms): 56 to 113 s each on 16 vCPUs (AMD EPYC, Intel Xeon).", "rev-vdW-DF2 single point of a molecule in our DFT code, with a search for lower electronic states (23 atoms): 48 s on 16 vCPUs (Intel Xeon).", "RPBE single point of a molecule in our DFT code, with a search for lower electronic states (23 atoms): 20 s on 16 vCPUs (AMD EPYC).", "HSE06-D3(BJ) single point of a molecule in our DFT code, with a search for lower electronic states, 4 runs (5 to 23 atoms): 10 to 14 s each on one H200.", "ωB97M-V single point of a molecule in our DFT code, with a search for lower electronic states, 3 runs (9 to 23 atoms): 15 to 25 s each on one H200.", "ωB97M-V single point of a molecule in our DFT code, with a search for lower electronic states (5 atoms): 17 s on one H100."]}